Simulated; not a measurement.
{"material": "amorphous La₀.₉Zr₀.₁O₀.₉₄N₀.₄ on GaN", "family": "amorphous insulators on GaN and silicon carbide", "design": {"channel": "GaN", "host": "La", "guest": "Zr", "share": 0.1, "nitrogen": 0.3}, "what": "one cell of amorphous La₀.₉Zr₀.₁O₀.₉₄N₀.₄", "formula": "La36Zr4N16O38", "method": "Quenched from the melt with the learned potential PET-MAD, which also gave the vibrations, and relaxed with its cell in r²SCAN (our DFT code). The gap with vibrations is from one snapshot, so its difference from the gap at rest is noisy. A gap is at Γ. It passes over one filled level for every 20 anions, and up to as many empty ones that are spread over fewer than ten atoms. The optical permittivity is from r²SCAN in VASP.", "check_against_measurements": {"summary": "Barriers for holes were compared with 18 photoemission values from three groups, mostly of simple oxides on GaN. A change of insulator within one group's values was 0.63 eV off, against 1.03 eV for predicting no change, but among the metal oxides alone it was hardly better than predicting no change. Barriers for electrons failed the same check (1.6 eV off, no better than no change), and oxynitrides, the interface's own dipole and the other properties are unchecked.", "properties": {"barrier for holes": {"bar": "missed, with an error in a change of 0.63 eV, where 0.5 was allowed and predicting no change gives 1.03", "least_change_taken_as_resolved": "0.65 eV"}}, "failed": {"barrier for electrons": "an error in a change of 1.63 eV, against a bar of 0.50 and 1.60 for predicting no change"}}, "known_limit": "Against 12 measured cases on GaN and SiC, ten of this method's conduction edges were within about 0.8 eV, as often high as low. MgO's was about 3 eV too low, and that of an oxide of Al and Ti 1.5 eV too high. So a change in the barrier for electrons between insulators was no better than predicting none.", "caveats": ["By our own rule, a cell is partly crystallised if its cations' strongest Bragg peak is over half a perfect crystal's. Glassy ones have 0.15 to 0.4 of it, and some lie between.", "The hybrid's gaps of these glasses can miss those of real films by about 2 eV either way. Silica's is 9.9 eV against a measured 8.9 (Afanas'ev and Stesmans, 2000), and MgO's barriers on GaN are 2.3 eV for holes and 0.1 for electrons, against a measured 1.2 and 2.8 (Supardan and colleagues, 2019)."], "quench_ps": 13.8, "partly_crystallised": false, "density_g_cm3": 5.48, "optical_permittivity_zz": 4.489, "gap_ev": {"r2scan": 2.205, "hse06": 2.919, "dielectric_dependent_pbe0": 3.446, "dielectric_dependent_pbe0_with_vibrations": 3.268}, "cations": {"La": {"anions_around": 5.389, "median_bond_angstrom": 2.444}, "Zr": {"anions_around": 5.0, "median_bond_angstrom": 2.088}}, "largest_force_left_ev_angstrom": 0.171, "structure_from_learned_potential": {"lattice_angstrom": [[12.307, 0.0, 0.0], [0.0, 12.307, 0.0], [0.0, 0.0, 12.307]], "sites_fractional": [["La", 0.3807, 0.6473, 0.5507], ["La", 0.9097, 0.3991, 0.4006], ["N", 0.8199, 0.2127, 0.4183], ["La", 0.9031, 0.0206, 0.4671], ["O", 0.4436, 0.496, 0.6489], ["N", 0.1017, 0.3488, 0.3831], ["N", 0.5106, 0.7483, 0.6669], ["La", 0.5774, 0.2814, 0.154], ["O", 0.4032, 0.2779, 0.8332], ["La", 0.2257, 0.9384, 0.4843], ["N", 0.6401, 0.7301, 0.302], ["O", 0.5667, 0.5885, 0.4913], ["La", 0.6338, 0.253, 0.4529], ["Zr", 0.8782, 0.7486, 0.6643], ["O", 0.5896, 0.9532, 0.796], ["O", 0.1302, 0.7485, 0.9288], ["O", 0.7613, 0.9521, 0.3439], ["N", 0.9065, 0.8018, 0.5014], ["O", 0.3318, 0.5766, 0.9072], ["Zr", 0.692, 0.0194, 0.684], ["La", 0.319, 0.7818, 0.9872], ["O", 0.4377, 0.1878, 0.0586], ["La", 0.6425, 0.76, 0.5228], ["N", 0.9261, 0.5898, 0.3339], ["La", 0.3198, 0.4369, 0.7686], ["O", 0.1852, 0.4443, 0.6487], ["La", 0.0915, 0.9017, 0.2122], ["O", 0.9546, 0.7739, 0.1658], ["O", 0.0398, 0.2255, 0.7392], ["La", 0.0141, 0.4843, 0.7296], ["La", 0.0251, 0.2537, 0.9207], ["La", 0.0277, 0.0371, 0.7337], ["La", 0.6425, 0.7626, 0.8149], ["La", 0.1213, 0.2878, 0.5638], ["O", 0.8775, 0.3781, 0.8355], ["N", 0.3808, 0.9496, 0.9576], ["N", 0.4071, 0.8637, 0.4613], ["La", 0.1453, 0.5655, 0.9822], ["O", 0.9762, 0.0433, 0.2704], ["O", 0.8223, 0.6863, 0.8325], ["La", 0.7795, 0.5175, 0.9325], ["La", 0.5649, 0.9725, 0.3726], ["La", 0.8359, 0.2689, 0.6705], ["N", 0.5972, 0.1438, 0.297], ["O", 0.23, 0.0283, 0.2954], ["N", 0.2246, 0.9673, 0.7032], ["La", 0.0585, 0.6753, 0.4715], ["O", 0.7411, 0.8589, 0.6729], ["O", 0.6071, 0.517, 0.8114], ["O", 0.8558, 0.0701, 0.6435], ["O", 0.2565, 0.8575, 0.1408], ["O", 0.7566, 0.8756, 0.0004], ["La", 0.1138, 0.176, 0.2988], ["La", 0.3219, 0.0826, 0.8466], ["La", 0.3515, 0.77, 0.2845], ["N", 0.1518, 0.5748, 0.1721], ["O", 0.1951, 0.1626, 0.9525], ["O", 0.152, 0.8103, 0.358], ["O", 0.6323, 0.3881, 0.3159], ["O", 0.2178, 0.7471, 0.5683], ["La", 0.8254, 0.7688, 0.3228], ["La", 0.7564, 0.0554, 0.943], ["La", 0.2428, 0.4491, 0.2774], ["La", 0.55, 0.5533, 0.3087], ["Zr", 0.6129, 0.5162, 0.6451], ["O", 0.0825, 0.09, 0.5006], ["N", 0.9576, 0.3869, 0.5802], ["O", 0.6291, 0.3955, 0.9968], ["O", 0.9711, 0.8551, 0.7679], ["N", 0.0176, 0.6581, 0.6586], ["N", 0.6613, 0.3597, 0.6371], ["O", 0.1507, 0.3999, 0.8934], ["O", 0.3618, 0.5897, 0.363], ["La", 0.9244, 0.7784, 0.9565], ["La", 0.79, 0.1166, 0.2476], ["La", 0.3646, 0.0307, 0.1357], ["La", 0.5914, 0.3103, 0.8247], ["N", 0.9459, 0.5822, 0.022], ["O", 0.939, 0.0837, 0.9032], ["O", 0.7375, 0.6393, 0.6342], ["O", 0.4447, 0.6937, 0.1177], ["N", 0.5883, 0.0353, 0.5632], ["O", 0.4234, 0.4266, 0.147], ["La", 0.4422, 0.9207, 0.6557], ["La", 0.1496, 0.7822, 0.7384], ["O", 0.2113, 0.284, 0.1772], ["La", 0.4959, 0.5416, 0.0032], ["Zr", 0.9911, 0.6106, 0.1826], ["La", 0.6086, 0.7988, 0.1212], ["La", 0.3063, 0.3088, 0.0254], ["O", 0.7334, 0.1747, 0.0768], ["O", 0.7012, 0.1599, 0.7884], ["O", 0.6419, 0.6583, 0.9951], ["O", 0.4781, 0.9077, 0.2113]]}, "structure_after_r2scan": {"lattice_angstrom": [[11.895, -0.014, 0.201], [-0.014, 12.368, 0.307], [0.201, 0.307, 12.777]], "sites_fractional": [["La", 0.3539, 0.6099, 0.5535], ["La", 0.952, 0.4265, 0.4144], ["N", 0.8873, 0.256, 0.3456], ["La", 0.8689, 0.9847, 0.4823], ["O", 0.4355, 0.4516, 0.6284], ["N", 0.1336, 0.3643, 0.3835], ["N", 0.4737, 0.7261, 0.6425], ["La", 0.5799, 0.289, 0.1731], ["O", 0.4264, 0.2784, 0.8636], ["La", 0.196, 0.9664, 0.4398], ["N", 0.6176, 0.7512, 0.3263], ["O", 0.5888, 0.557, 0.4905], ["La", 0.701, 0.2881, 0.4318], ["Zr", 0.8652, 0.7304, 0.6879], ["O", 0.5059, 0.9994, 0.7334], ["O", 0.1192, 0.7071, 0.9203], ["O", 0.7974, 0.9655, 0.3076], ["N", 0.8562, 0.7987, 0.5296], ["O", 0.3254, 0.554, 0.948], ["Zr", 0.674, 0.9981, 0.6884], ["La", 0.2709, 0.7499, 0.0374], ["O", 0.423, 0.1917, 0.1309], ["La", 0.6487, 0.7511, 0.5218], ["N", 0.9339, 0.619, 0.3314], ["La", 0.3495, 0.45, 0.7918], ["O", 0.2215, 0.5554, 0.6978], ["La", 0.0575, 0.9478, 0.197], ["O", 0.9647, 0.7914, 0.139], ["O", 0.0892, 0.1994, 0.74], ["La", 0.0345, 0.4737, 0.7246], ["La", 0.0633, 0.2163, 0.9228], ["La", 0.0454, 0.0147, 0.7234], ["La", 0.5991, 0.7036, 0.7974], ["La", 0.1391, 0.2569, 0.5582], ["O", 0.9032, 0.3621, 0.8525], ["N", 0.3999, 0.9021, 0.9881], ["N", 0.3906, 0.9282, 0.4228], ["La", 0.1242, 0.5155, 0.9922], ["O", 0.9891, 0.1187, 0.1343], ["O", 0.8301, 0.6497, 0.841], ["La", 0.7941, 0.4979, 0.9482], ["La", 0.576, 0.9931, 0.3606], ["La", 0.854, 0.2483, 0.7008], ["N", 0.6362, 0.1726, 0.3218], ["O", 0.1837, 0.069, 0.2771], ["N", 0.2357, 0.9357, 0.737], ["La", 0.0273, 0.7141, 0.4688], ["O", 0.7174, 0.8513, 0.7455], ["O", 0.5587, 0.5018, 0.8038], ["O", 0.8399, 0.0657, 0.6447], ["O", 0.2347, 0.8608, 0.1831], ["O", 0.7649, 0.8812, 0.0269], ["La", 0.0872, 0.2344, 0.2536], ["La", 0.3521, 0.0291, 0.8515], ["La", 0.3863, 0.7863, 0.3004], ["N", 0.1641, 0.6033, 0.1559], ["O", 0.2381, 0.1321, 0.9869], ["O", 0.0317, 0.8916, 0.3726], ["O", 0.6563, 0.4074, 0.3007], ["O", 0.2107, 0.7725, 0.5367], ["La", 0.8014, 0.7855, 0.2769], ["La", 0.7817, 0.0534, 0.9552], ["La", 0.2588, 0.4784, 0.2638], ["La", 0.5607, 0.562, 0.3162], ["Zr", 0.6055, 0.4887, 0.6419], ["O", 0.0799, 0.0812, 0.537], ["N", 0.9872, 0.3622, 0.5917], ["O", 0.6259, 0.4001, 0.0085], ["O", 0.9733, 0.8311, 0.7672], ["N", 0.9993, 0.6421, 0.6465], ["N", 0.6869, 0.3469, 0.6553], ["O", 0.1745, 0.377, 0.8773], ["O", 0.3668, 0.5981, 0.3681], ["La", 0.9176, 0.7659, 0.9516], ["La", 0.8105, 0.1383, 0.2205], ["La", 0.343, 0.0244, 0.1366], ["La", 0.61, 0.2955, 0.8501], ["N", 0.9305, 0.5744, 0.049], ["O", 0.9595, 0.0669, 0.8845], ["O", 0.7117, 0.6305, 0.6622], ["O", 0.4392, 0.6925, 0.1365], ["N", 0.6515, 0.9612, 0.5372], ["O", 0.4318, 0.4298, 0.1777], ["La", 0.4035, 0.9007, 0.6122], ["La", 0.1564, 0.7456, 0.7343], ["O", 0.1658, 0.3571, 0.1216], ["La", 0.4929, 0.5419, 0.0314], ["Zr", 0.9995, 0.6354, 0.1816], ["La", 0.5697, 0.83, 0.0671], ["La", 0.3216, 0.2959, 0.0244], ["O", 0.7122, 0.1776, 0.0642], ["O", 0.6979, 0.1308, 0.8067], ["O", 0.6281, 0.6655, 0.9791], ["O", 0.4947, 0.928, 0.203]]}, "run_times": ["r²SCAN and HSE06 on the channel's crystal in our DFT code (4 atoms): 11 s on 16 vCPUs (Intel Xeon).", "melt, quench and vibrations of the glass with PET-MAD, 6 runs (94 atoms): 855 to 1,667 s each on 4 vCPUs (AMD EPYC, Intel Xeon).", "r²SCAN relaxation of the glass in our DFT code, 6 runs (94 atoms): 215 to 1,135 s each on 16 vCPUs (AMD EPYC, Intel Xeon).", "levels of the glass in our DFT code, once with HSE06 and twice with dielectric-dependent PBE0, 6 runs (94 atoms): 375 to 855 s each on 16 vCPUs (AMD EPYC, Intel Xeon).", "melt and quench of the insulator on the channel with PET-MAD, 10 runs (272 atoms): 730 to 1,645 s each on 16 vCPUs (AMD EPYC, Intel Xeon).", "r²SCAN relaxation of the stack in our DFT code, 10 runs (362 atoms): 528 to 1,368 s each on 16 vCPUs (AMD EPYC)."]}